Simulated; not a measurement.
{"formula": "CrBr2F2", "space_group": "Cmmm", "property": "band gap", "method": {"name": "HSE06, without phonons or spin–orbit coupling", "program": "dft", "known_error": "In our tests on 44 magnetic insulators of 3d metals, HSE06 missed the measured gap, mostly an edge of absorption, by 0.7 eV on average, and was usually too wide."}, "notes": ["Whether the gap is direct is judged in the zone of the magnetic cell, which is 4 times as large as the crystal's primitive cell and folds its bands.", "HSE06 can hold up moments and open a false gap in a compound that is really a metal, as many with one d electron or a mixed valence are.", "The remaining notes are on the crystal's structure and ground state.", "A non-collinear magnetic order, of which none was calculated, may be lower.", "r²SCAN+U+rVV10 can choose the wrong magnetic order, or give one to a crystal that really has none."], "caution": "The crystal's structure or ground state is in some doubt; see the notes after the results.", "structure": {"cell": {"a": 7.736, "b": 8.633, "c": 2.926}, "sites": [["Cr", "2a", 0, 0, 0], ["Br", "4i", 0, 0.2892, 0], ["F", "4h", 0.1609, 0, 0.5]], "relaxed_in": "r²SCAN+U+rVV10 (U = 1 eV on Cr)", "starting_structure": "a calculated one, made by putting other elements into a structure from the Materials Project or the Crystallography Open Database and relaxing it with the learned potential PET-OMat"}, "values": {"band_gap_eV": 1.02, "gap_type": "indirect", "least_direct_gap_eV": 1.07, "sizes_of_the_largest_moments_within_atomic_spheres_μB": {"Cr": 2.45, "Br": 0.23}}, "ground_state": {"method": "r²SCAN+U+rVV10", "program": "dft", "energy_above_hull_meV_per_atom": 119, "band_gap_eV": 0.34, "magnetic_order": "antiferromagnetic"}, "notes_on_the_results": {"notes": ["The remaining notes are on the crystal's structure and ground state.", "In its magnetic order, a distortion shifts atoms by up to 0.01 Å, which is averaged out in the structure that is given."]}, "run_times": {"this_property": ["HSE06 single point with band energies (20 atoms, 24 k-points, bands at 4 k-points, spin-polarised): 68 s on 16 vCPUs (AMD EPYC)."]}}